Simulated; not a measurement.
{"series": "A free film of monoclinic (P2₁/c) Hf0.5Zr0.5O2 with (010) faces, 6 layers of cations thick, at its crystal's own lattice, with n × (H2O taken up) on each face of the cell", "what_changes": "the number n", "about": "These values are gathered from the members' own records, and the series may have further members that aren't given here. A pair of members is compared in the methods that have both. The methods disagree on it if two put it in opposite orders, each by more than any stated margin, and it's otherwise too close to tell if one is within that margin. Signs are counted likewise. A percentage is null where the mean size is within the margin. Agreement between methods doesn't show that they're right.", "quantities": [{"quantity": "the mean surface energy of its two faces, against free H2O at 0 K, in J/m²", "methods_and_checks": ["Single points, in VASP unless another code is named, on r²SCAN+rVV10 structures that the learned potential PET-MAD searched, at 0 K with static nuclei. One-shot HSE06 is HSE06's energy and levels on r²SCAN+rVV10's orbitals, without self-consistency. r²SCAN+rVV10's adsorption energies of water, with no vibrations, against 10 heats measured on oxides' powders: 39% off on average (our mark is 25%), and 10 are too large in size; the changes between them are 59% off (mark 50%), and 26 of 33 go the right way. This missed our marks. r²SCAN+rVV10's adsorption energies of water and ammonia, with no vibrations, against 6 from thermal desorption off single faces of TiO2 and MgO: 24% off on average (our mark is 25%), and 5 are too large in size; the changes between them are 40% off (mark 50%), and 6 of 6 go the right way. This met our marks. r²SCAN+rVV10's surface energies with water, against 7 measured on powders: 62% off on average (our mark is 25%), and 0 are too large in size; the changes between them are 92% off (mark 50%), and 13 of 17 go the right way. This missed our marks. A search with twice the effort, from another seed, found a lower form, by over 0.02 J/m², in 3 of 34 films with an ending or moved ions that keep their phase. The largest gain was 0.09 J/m², or 8% of their mean surface energy. The records give the forms so found, but a film with no such start may have missed as much."], "members": [{"member": "n = 1", "r²SCAN+rVV10": 0.79, "r²SCAN": 0.649, "PBEsol": 0.597, "LDA": 0.574, "one-shot HSE06": 0.642, "HSE06": 0.638}, {"member": "n = 2", "r²SCAN+rVV10": -0.162, "r²SCAN": -0.201, "PBEsol": -0.232, "LDA": -0.534, "one-shot HSE06": -0.091, "HSE06": -0.096}, {"member": "n = 3", "note": "Some of its molecules are on no cation, and its levels depend on how those are turned, so they aren't compared.", "r²SCAN+rVV10": -0.598, "r²SCAN": -0.575, "PBEsol": -0.621, "LDA": -1.095, "one-shot HSE06": -0.394, "HSE06": -0.402}, {"member": "n = 4", "note": "Some of its molecules are on no cation, and its levels depend on how those are turned, so they aren't compared.", "r²SCAN+rVV10": -1.082, "r²SCAN": -0.994, "PBEsol": -1.117, "LDA": -1.788, "one-shot HSE06": -0.745, "HSE06": -0.759}], "agreement": {"margin": 0.02, "all methods": {"on_each_member's_sign": {"agree": 4, "disagree": 0}, "on_each_pair's_order": {"agree": 6, "disagree": 0}}, "r²SCAN against r²SCAN+rVV10": {"on_each_member's_sign": {"agree": 4, "disagree": 0}, "on_each_pair's_order": {"agree": 6, "disagree": 0}, "mean_difference": -0.0172, "mean_absolute_difference_as_percent_of_the_mean_size": 11.1, "mean_absolute_difference_in_changes_between_members_as_percent_of_their_mean_size": 12.4}, "PBEsol against r²SCAN+rVV10": {"on_each_member's_sign": {"agree": 4, "disagree": 0}, "on_each_pair's_order": {"agree": 6, "disagree": 0}, "mean_difference": -0.0803, "mean_absolute_difference_as_percent_of_the_mean_size": 12.2, "mean_absolute_difference_in_changes_between_members_as_percent_of_their_mean_size": 9.0}, "LDA against r²SCAN+rVV10": {"on_each_member's_sign": {"agree": 4, "disagree": 0}, "on_each_pair's_order": {"agree": 6, "disagree": 0}, "mean_difference": -0.448, "mean_absolute_difference_as_percent_of_the_mean_size": 68.0, "mean_absolute_difference_in_changes_between_members_as_percent_of_their_mean_size": 26.4}, "one-shot HSE06 against r²SCAN+rVV10": {"on_each_member's_sign": {"agree": 4, "disagree": 0}, "on_each_pair's_order": {"agree": 6, "disagree": 0}, "mean_difference": 0.116, "mean_absolute_difference_as_percent_of_the_mean_size": 28.9, "mean_absolute_difference_in_changes_between_members_as_percent_of_their_mean_size": 26.2}, "HSE06 against r²SCAN+rVV10": {"on_each_member's_sign": {"agree": 4, "disagree": 0}, "on_each_pair's_order": {"agree": 6, "disagree": 0}, "mean_difference": 0.108, "mean_absolute_difference_as_percent_of_the_mean_size": 28.0, "mean_absolute_difference_in_changes_between_members_as_percent_of_their_mean_size": 25.7}}}, {"quantity": "the film's energy over the compound's usual crystal, against free H2O at 0 K, in meV per cation", "methods_and_checks": ["Single points, in VASP unless another code is named, on r²SCAN+rVV10 structures that the learned potential PET-MAD searched, at 0 K with static nuclei. One-shot HSE06 is HSE06's energy and levels on r²SCAN+rVV10's orbitals, without self-consistency. r²SCAN+rVV10's adsorption energies of water, with no vibrations, against 10 heats measured on oxides' powders: 39% off on average (our mark is 25%), and 10 are too large in size; the changes between them are 59% off (mark 50%), and 26 of 33 go the right way. This missed our marks. r²SCAN+rVV10's adsorption energies of water and ammonia, with no vibrations, against 6 from thermal desorption off single faces of TiO2 and MgO: 24% off on average (our mark is 25%), and 5 are too large in size; the changes between them are 40% off (mark 50%), and 6 of 6 go the right way. This met our marks. r²SCAN+rVV10's surface energies with water, against 7 measured on powders: 62% off on average (our mark is 25%), and 0 are too large in size; the changes between them are 92% off (mark 50%), and 13 of 17 go the right way. This missed our marks. A search with twice the effort, from another seed, found a lower form, by over 0.02 J/m², in 3 of 34 films with an ending or moved ions that keep their phase. The largest gain was 0.09 J/m², or 8% of their mean surface energy. The records give the forms so found, but a film with no such start may have missed as much."], "members": [{"member": "n = 1", "r²SCAN+rVV10": 218.3, "r²SCAN": 179.4, "PBEsol": 164.8, "LDA": 158.5, "one-shot HSE06": 177.4, "HSE06": 176.3}, {"member": "n = 2", "r²SCAN+rVV10": -44.9, "r²SCAN": -55.6, "PBEsol": -64.0, "LDA": -147.4, "one-shot HSE06": -25.1, "HSE06": -26.5}, {"member": "n = 3", "note": "Some of its molecules are on no cation, and its levels depend on how those are turned, so they aren't compared.", "r²SCAN+rVV10": -165.3, "r²SCAN": -158.8, "PBEsol": -171.7, "LDA": -302.6, "one-shot HSE06": -108.8, "HSE06": -111.0}, {"member": "n = 4", "note": "Some of its molecules are on no cation, and its levels depend on how those are turned, so they aren't compared.", "r²SCAN+rVV10": -298.8, "r²SCAN": -274.7, "PBEsol": -308.7, "LDA": -494.1, "one-shot HSE06": -205.9, "HSE06": -209.6}], "agreement": {"margin": 3.0, "all methods": {"on_each_member's_sign": {"agree": 4, "disagree": 0}, "on_each_pair's_order": {"agree": 6, "disagree": 0}}, "r²SCAN against r²SCAN+rVV10": {"on_each_member's_sign": {"agree": 4, "disagree": 0}, "on_each_pair's_order": {"agree": 6, "disagree": 0}, "mean_difference": -4.75, "mean_absolute_difference_as_percent_of_the_mean_size": 11.0, "mean_absolute_difference_in_changes_between_members_as_percent_of_their_mean_size": 12.3}, "PBEsol against r²SCAN+rVV10": {"on_each_member's_sign": {"agree": 4, "disagree": 0}, "on_each_pair's_order": {"agree": 6, "disagree": 0}, "mean_difference": -22.2, "mean_absolute_difference_as_percent_of_the_mean_size": 12.2, "mean_absolute_difference_in_changes_between_members_as_percent_of_their_mean_size": 9.0}, "LDA against r²SCAN+rVV10": {"on_each_member's_sign": {"agree": 4, "disagree": 0}, "on_each_pair's_order": {"agree": 6, "disagree": 0}, "mean_difference": -124.0, "mean_absolute_difference_as_percent_of_the_mean_size": 68.0, "mean_absolute_difference_in_changes_between_members_as_percent_of_their_mean_size": 26.4}, "one-shot HSE06 against r²SCAN+rVV10": {"on_each_member's_sign": {"agree": 4, "disagree": 0}, "on_each_pair's_order": {"agree": 6, "disagree": 0}, "mean_difference": 32.1, "mean_absolute_difference_as_percent_of_the_mean_size": 28.9, "mean_absolute_difference_in_changes_between_members_as_percent_of_their_mean_size": 26.2}, "HSE06 against r²SCAN+rVV10": {"on_each_member's_sign": {"agree": 4, "disagree": 0}, "on_each_pair's_order": {"agree": 6, "disagree": 0}, "mean_difference": 30.0, "mean_absolute_difference_as_percent_of_the_mean_size": 28.0, "mean_absolute_difference_in_changes_between_members_as_percent_of_their_mean_size": 25.7}}}, {"quantity": "the film's gap, in eV", "methods_and_checks": ["Single points, in VASP unless another code is named, on r²SCAN+rVV10 structures that the learned potential PET-MAD searched, at 0 K with static nuclei. One-shot HSE06 is HSE06's energy and levels on r²SCAN+rVV10's orbitals, without self-consistency. The crystals' ionisation energies in HSE06, one-shot or self-consistent, against 9 from photoemission on oxides and GaN: 7% off on average (our mark is 10%), and 3 are too large in size; the changes between them are 71% off (mark 50%), and 24 of 27 go the right way. This missed our marks. A search with twice the effort, from another seed, found a lower form, by over 0.02 J/m², in 3 of 34 films with an ending or moved ions that keep their phase. The largest gain was 0.09 J/m², or 8% of their mean surface energy. The records give the forms so found, but a film with no such start may have missed as much. With hydrogen on the faces, the levels depend on which of several nearly tied arrangements is lowest. In 33 of our first 94 watered films with several forms, those within 0.1 eV of each other differed by over 0.5 eV in the vacuum's step, and by up to 1.9 eV, or 30% of an ionisation energy. One-shot gaps are wider than self-consistent ones by 10% in TiO2, 32% in CeO2, and within 5% of them in our other compounds that had both."], "members": [{"member": "n = 1", "r²SCAN+rVV10": 4.44, "one-shot HSE06": 5.65, "HSE06": 5.54}, {"member": "n = 2", "r²SCAN+rVV10": 4.4, "one-shot HSE06": 5.59, "HSE06": 5.49}, {"member": "n = 3", "note": "Some of its molecules are on no cation, and its levels depend on how those are turned, so they aren't compared."}, {"member": "n = 4", "note": "Some of its molecules are on no cation, and its levels depend on how those are turned, so they aren't compared."}], "agreement": {"margin": 0.05, "all methods": {"on_each_member's_sign": {"agree": 2, "disagree": 0}, "on_each_pair's_order": {"agree": 0, "disagree": 0, "too_close_to_tell": 1}}, "one-shot HSE06 against r²SCAN+rVV10": {"on_each_member's_sign": {"agree": 2, "disagree": 0}, "on_each_pair's_order": {"agree": 0, "disagree": 0, "too_close_to_tell": 1}, "mean_difference": 1.2, "mean_absolute_difference_as_percent_of_the_mean_size": 27.1, "mean_absolute_difference_in_changes_between_members_as_percent_of_their_mean_size": null}, "HSE06 against r²SCAN+rVV10": {"on_each_member's_sign": {"agree": 2, "disagree": 0}, "on_each_pair's_order": {"agree": 0, "disagree": 0, "too_close_to_tell": 1}, "mean_difference": 1.09, "mean_absolute_difference_as_percent_of_the_mean_size": 24.8, "mean_absolute_difference_in_changes_between_members_as_percent_of_their_mean_size": null}}}, {"quantity": "the crystal's ionisation energy through the film's faces, as their mean, in eV", "methods_and_checks": ["Single points, in VASP unless another code is named, on r²SCAN+rVV10 structures that the learned potential PET-MAD searched, at 0 K with static nuclei. One-shot HSE06 is HSE06's energy and levels on r²SCAN+rVV10's orbitals, without self-consistency. The crystals' ionisation energies in HSE06, one-shot or self-consistent, against 9 from photoemission on oxides and GaN: 7% off on average (our mark is 10%), and 3 are too large in size; the changes between them are 71% off (mark 50%), and 24 of 27 go the right way. This missed our marks. A search with twice the effort, from another seed, found a lower form, by over 0.02 J/m², in 3 of 34 films with an ending or moved ions that keep their phase. The largest gain was 0.09 J/m², or 8% of their mean surface energy. The records give the forms so found, but a film with no such start may have missed as much. With hydrogen on the faces, the levels depend on which of several nearly tied arrangements is lowest. In 33 of our first 94 watered films with several forms, those within 0.1 eV of each other differed by over 0.5 eV in the vacuum's step, and by up to 1.9 eV, or 30% of an ionisation energy. One-shot gaps are wider than self-consistent ones by 10% in TiO2, 32% in CeO2, and within 5% of them in our other compounds that had both."], "members": [{"member": "n = 1", "r²SCAN+rVV10": 6.98, "one-shot HSE06": 7.71, "HSE06": 7.71}, {"member": "n = 2", "r²SCAN+rVV10": 6.0, "one-shot HSE06": 6.74, "HSE06": 6.74}, {"member": "n = 3", "note": "Some of its molecules are on no cation, and its levels depend on how those are turned, so they aren't compared."}, {"member": "n = 4", "note": "Some of its molecules are on no cation, and its levels depend on how those are turned, so they aren't compared."}], "agreement": {"margin": 0.05, "all methods": {"on_each_member's_sign": {"agree": 2, "disagree": 0}, "on_each_pair's_order": {"agree": 1, "disagree": 0}}, "one-shot HSE06 against r²SCAN+rVV10": {"on_each_member's_sign": {"agree": 2, "disagree": 0}, "on_each_pair's_order": {"agree": 1, "disagree": 0}, "mean_difference": 0.735, "mean_absolute_difference_as_percent_of_the_mean_size": 11.3, "mean_absolute_difference_in_changes_between_members_as_percent_of_their_mean_size": 1.0}, "HSE06 against r²SCAN+rVV10": {"on_each_member's_sign": {"agree": 2, "disagree": 0}, "on_each_pair's_order": {"agree": 1, "disagree": 0}, "mean_difference": 0.735, "mean_absolute_difference_as_percent_of_the_mean_size": 11.3, "mean_absolute_difference_in_changes_between_members_as_percent_of_their_mean_size": 1.0}}}, {"quantity": "the energy of the change from the bare film, against free H2O at 0 K, in eV for each (H2O taken up)", "methods_and_checks": ["Single points, in VASP unless another code is named, on r²SCAN+rVV10 structures that the learned potential PET-MAD searched, at 0 K with static nuclei. One-shot HSE06 is HSE06's energy and levels on r²SCAN+rVV10's orbitals, without self-consistency. r²SCAN+rVV10's adsorption energies of water, with no vibrations, against 10 heats measured on oxides' powders: 39% off on average (our mark is 25%), and 10 are too large in size; the changes between them are 59% off (mark 50%), and 26 of 33 go the right way. This missed our marks. r²SCAN+rVV10's adsorption energies of water and ammonia, with no vibrations, against 6 from thermal desorption off single faces of TiO2 and MgO: 24% off on average (our mark is 25%), and 5 are too large in size; the changes between them are 40% off (mark 50%), and 6 of 6 go the right way. This met our marks. r²SCAN+rVV10's surface energies with water, against 7 measured on powders: 62% off on average (our mark is 25%), and 0 are too large in size; the changes between them are 92% off (mark 50%), and 13 of 17 go the right way. This missed our marks. A search with twice the effort, from another seed, found a lower form, by over 0.02 J/m², in 3 of 34 films with an ending or moved ions that keep their phase. The largest gain was 0.09 J/m², or 8% of their mean surface energy. The records give the forms so found, but a film with no such start may have missed as much."], "members": [{"member": "n = 1", "r²SCAN+rVV10": -1.488, "r²SCAN": -1.352, "PBEsol": -1.325, "LDA": -1.78, "one-shot HSE06": -1.183, "HSE06": -1.189}, {"member": "n = 2", "r²SCAN+rVV10": -1.534, "r²SCAN": -1.381, "PBEsol": -1.349, "LDA": -1.808, "one-shot HSE06": -1.199, "HSE06": -1.203}, {"member": "n = 3", "note": "Some of its molecules are on no cation, and its levels depend on how those are turned, so they aren't compared.", "r²SCAN+rVV10": -1.263, "r²SCAN": -1.127, "PBEsol": -1.115, "LDA": -1.516, "one-shot HSE06": -0.967, "HSE06": -0.971}, {"member": "n = 4", "note": "Some of its molecules are on no cation, and its levels depend on how those are turned, so they aren't compared.", "r²SCAN+rVV10": -1.148, "r²SCAN": -1.019, "PBEsol": -1.042, "LDA": -1.424, "one-shot HSE06": -0.871, "HSE06": -0.876}], "agreement": {"margin": 0.03, "all methods": {"on_each_member's_sign": {"agree": 4, "disagree": 0}, "on_each_pair's_order": {"agree": 5, "disagree": 0, "too_close_to_tell": 1}}, "r²SCAN against r²SCAN+rVV10": {"on_each_member's_sign": {"agree": 4, "disagree": 0}, "on_each_pair's_order": {"agree": 5, "disagree": 0, "too_close_to_tell": 1}, "mean_difference": 0.138, "mean_absolute_difference_as_percent_of_the_mean_size": 10.2, "mean_absolute_difference_in_changes_between_members_as_percent_of_their_mean_size": 5.2}, "PBEsol against r²SCAN+rVV10": {"on_each_member's_sign": {"agree": 4, "disagree": 0}, "on_each_pair's_order": {"agree": 5, "disagree": 0, "too_close_to_tell": 1}, "mean_difference": 0.15, "mean_absolute_difference_as_percent_of_the_mean_size": 11.1, "mean_absolute_difference_in_changes_between_members_as_percent_of_their_mean_size": 18.2}, "LDA against r²SCAN+rVV10": {"on_each_member's_sign": {"agree": 4, "disagree": 0}, "on_each_pair's_order": {"agree": 5, "disagree": 0, "too_close_to_tell": 1}, "mean_difference": -0.274, "mean_absolute_difference_as_percent_of_the_mean_size": 20.2, "mean_absolute_difference_in_changes_between_members_as_percent_of_their_mean_size": 8.6}, "one-shot HSE06 against r²SCAN+rVV10": {"on_each_member's_sign": {"agree": 4, "disagree": 0}, "on_each_pair's_order": {"agree": 5, "disagree": 0, "too_close_to_tell": 1}, "mean_difference": 0.303, "mean_absolute_difference_as_percent_of_the_mean_size": 22.3, "mean_absolute_difference_in_changes_between_members_as_percent_of_their_mean_size": 13.2}, "HSE06 against r²SCAN+rVV10": {"on_each_member's_sign": {"agree": 4, "disagree": 0}, "on_each_pair's_order": {"agree": 5, "disagree": 0, "too_close_to_tell": 1}, "mean_difference": 0.298, "mean_absolute_difference_as_percent_of_the_mean_size": 22.0, "mean_absolute_difference_in_changes_between_members_as_percent_of_their_mean_size": 13.3}}}, {"quantity": "the mean surface stress, in N/m", "methods_and_checks": ["Single points, in VASP unless another code is named, on r²SCAN+rVV10 structures that the learned potential PET-MAD searched, at 0 K with static nuclei. One-shot HSE06 is HSE06's energy and levels on r²SCAN+rVV10's orbitals, without self-consistency. It hasn't been checked against measurements. A search with twice the effort, from another seed, found a lower form, by over 0.02 J/m², in 3 of 34 films with an ending or moved ions that keep their phase. The largest gain was 0.09 J/m², or 8% of their mean surface energy. The records give the forms so found, but a film with no such start may have missed as much."], "members": [{"member": "n = 1", "r²SCAN+rVV10": 0.85}, {"member": "n = 2", "r²SCAN+rVV10": -0.74}, {"member": "n = 3", "note": "Some of its molecules are on no cation, and its levels depend on how those are turned, so they aren't compared.", "r²SCAN+rVV10": -1.16}, {"member": "n = 4", "note": "Some of its molecules are on no cation, and its levels depend on how those are turned, so they aren't compared.", "r²SCAN+rVV10": -0.92}]}]}